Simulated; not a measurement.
{"material": "amorphous Al₀.₆Sr₀.₄O₁.₃ on InAs", "family": "amorphous insulators on silicon, germanium and other cubic channels", "design": {"channel": "InAs", "host": "Al", "guest": "Sr", "share": 0.4, "nitrogen": 0}, "what": "one periodic stack of amorphous Al₀.₆Sr₀.₄O₁.₃ and InAs(001), with two interfaces", "formula": "Al44In48Sr29As40O107", "method": "A stack is periodic, with two abrupt interfaces on InAs(001), and has no native oxide, interlayer, hydrogen or fixed charge. Both of the channel's faces end in In. The insulator has just enough extra anions to take the electrons of the faces' cut bonds. The insulator was melted and quenched between the faces by the learned potential PET-MAD, with every mass set to 25 u, under restraints that keep the channel whole, its back bonds free of anions, the anions apart and the film unpolarised. Then r²SCAN relaxed it for up to about eight steps at one k-point, with the channel's inner planes held, and lined up the two sides by the potentials at their atoms. The insulator's edges are medians over 6 cells of the glass alone, which PET-MAD quenched and r²SCAN relaxed. They are from PBE0 with 1/ε∞ of exact exchange, in one snapshot of PET-MAD's zero-point and 300 K vibrations. The channel's edges are HSE06's at r²SCAN's lattice, with the valence edge raised as spin–orbit coupling raises r²SCAN's. The code is our DFT code, but for the channel's lattice and spin–orbit shift and the glass's ε∞, which are VASP's.", "check_against_measurements": {"summary": "This method failed its check, against internal photoemission from one group on 12 channels and photoemission from seven groups on silicon. Between channels, a change in the insulator's conduction edge over the channel's valence edge was 0.68 eV off (root mean square), where 0.5 was allowed and predicting no change gives 0.70. A change of insulator was 0.69 eV off for electrons, against 0.64, and 0.87 for holes, against 0.92. Without silica, both were about twice as far off as predicting no change. Against internal photoemission, the conduction edges of insulators other than silica lay 0.5 eV too low on silicon, on average, and 0.5 eV too high on germanium. Barriers for holes were 0.7 eV too high on average, and Al₂O₃'s and HfO₂'s on silicon 0.9 to 2.3 eV too high. Nine of the alloy channels weren't compared, SiGe among them. The channel's gap, which the barrier for electrons subtracts, is unchecked, as are the density, the permittivity and the bonds.", "properties": {}}, "caveats": ["The potential feels no long-range field, and it sets where the ions near the interface end up, and so the interface's dipole. Melting eight pairs again in r²SCAN moved their mean barriers by up to 0.7 eV, and the standard errors leave that out.", "A stack has a gap if r²SCAN gives it over 0.3 eV at its one k-point. The others are averaged in, and the mean is unsound if they are the majority.", "By our own rule, a cell is partly crystallised if its cations' strongest Bragg peak is over half a perfect crystal's. Glassy ones have 0.15 to 0.4 of it, and some lie between.", "The hybrid's gaps of these glasses can miss those of real films by about 2 eV either way. Silica's is 9.9 eV against a measured 8.9 (Afanas'ev and Stesmans, 2000)."], "against_photoemission": "This very pair wasn't compared. In the check's Al₂O₃ on InAs, the insulator's conduction edge over the channel's valence edge is 0.26 eV above one group's measured value, and the barrier for holes is 0.80 eV above what follows from that group's gap of the insulator. This design may miss by another amount.", "this_stack": {"electron_barrier_ev": 3.013, "hole_barrier_ev": 2.908, "r2scan_gap_at_one_k_point_ev": 1.258}, "mean_of_all_stacks": {"electron_barrier_ev": 3.319, "hole_barrier_ev": 2.602, "percent_with_a_gap": 100.0}, "partly_crystallised": false, "strongest_bragg_peak_of_the_cations": 0.148, "mean_atom_of_the_channel_faces": {"bonds_to_insulator_anions": 2.375, "bonds_to_insulator_cations": 0.5, "bonds_along_the_face": 0.0, "share_with_under_four_bonds": 0.0}, "largest_force_left_ev_angstrom": 0.082, "quench_ps": 14.1, "structure_from_learned_potential": {"lattice_angstrom": [[12.219, 0.0, 0.0], [0.0, 12.219, 0.0], [0.0, 0.0, 34.979]], "sites_fractional": [["In", 0.972, 0.9909, 0.4441], ["In", 0.2907, 0.2715, 0.436], ["In", 0.9858, 0.5058, 0.435], ["In", 0.2771, 0.7879, 0.4321], ["In", 0.5287, 0.9761, 0.4298], ["In", 0.7358, 0.2274, 0.4136], ["In", 0.5184, 0.5327, 0.4359], ["In", 0.7521, 0.7761, 0.4542], ["As", 0.1377, 0.3856, 0.3973], ["As", 0.3797, 0.119, 0.3932], ["As", 0.1162, 0.8828, 0.3952], ["As", 0.3818, 0.6395, 0.3918], ["As", 0.6218, 0.3922, 0.3894], ["As", 0.8969, 0.1192, 0.3883], ["As", 0.6528, 0.8583, 0.3878], ["As", 0.8664, 0.6442, 0.3986], ["In", 0.0155, 0.2626, 0.3492], ["In", 0.2469, 0.0034, 0.35], ["In", 0.0014, 0.7508, 0.3505], ["In", 0.2558, 0.5048, 0.3495], ["In", 0.496, 0.2499, 0.3493], ["In", 0.7555, 0.0016, 0.3469], ["In", 0.5081, 0.7567, 0.3468], ["In", 0.7587, 0.5118, 0.3492], ["As", 0.125, 0.125, 0.3056], ["As", 0.375, 0.375, 0.3056], ["As", 0.125, 0.625, 0.3056], ["As", 0.375, 0.875, 0.3056], ["As", 0.625, 0.125, 0.3056], ["As", 0.875, 0.375, 0.3056], ["As", 0.625, 0.625, 0.3056], ["As", 0.875, 0.875, 0.3056], ["In", 0.0, 0.0, 0.262], ["In", 0.25, 0.25, 0.262], ["In", 0.0, 0.5, 0.262], ["In", 0.25, 0.75, 0.262], ["In", 0.5, 0.0, 0.262], ["In", 0.75, 0.25, 0.262], ["In", 0.5, 0.5, 0.262], ["In", 0.75, 0.75, 0.262], ["As", 0.125, 0.375, 0.2183], ["As", 0.375, 0.125, 0.2183], ["As", 0.125, 0.875, 0.2183], ["As", 0.375, 0.625, 0.2183], ["As", 0.625, 0.375, 0.2183], ["As", 0.875, 0.125, 0.2183], ["As", 0.625, 0.875, 0.2183], ["As", 0.875, 0.625, 0.2183], ["In", 0.0, 0.25, 0.1747], ["In", 0.25, 0.0, 0.1747], ["In", 0.0, 0.75, 0.1747], ["In", 0.25, 0.5, 0.1747], ["In", 0.5, 0.25, 0.1747], ["In", 0.75, 0.0, 0.1747], ["In", 0.5, 0.75, 0.1747], ["In", 0.75, 0.5, 0.1747], ["As", 0.125, 0.125, 0.131], ["As", 0.375, 0.375, 0.131], ["As", 0.125, 0.625, 0.131], ["As", 0.375, 0.875, 0.131], ["As", 0.625, 0.125, 0.131], ["As", 0.875, 0.375, 0.131], ["As", 0.625, 0.625, 0.131], ["As", 0.875, 0.875, 0.131], ["In", 0.9956, 0.0047, 0.088], ["In", 0.2521, 0.2554, 0.0863], ["In", 0.9977, 0.5058, 0.0881], ["In", 0.2405, 0.7608, 0.0886], ["In", 0.4983, 0.9988, 0.0858], ["In", 0.7506, 0.2491, 0.088], ["In", 0.4993, 0.4984, 0.0861], ["In", 0.7447, 0.7526, 0.0865], ["As", 0.1222, 0.3848, 0.044], ["As", 0.3835, 0.1344, 0.0422], ["As", 0.1221, 0.8901, 0.0424], ["As", 0.3504, 0.6195, 0.0487], ["As", 0.6348, 0.3735, 0.0423], ["As", 0.8754, 0.1285, 0.0429], ["As", 0.6173, 0.8683, 0.0395], ["As", 0.8758, 0.6317, 0.0436], ["In", 0.9977, 0.2623, 0.0006], ["In", 0.2161, 0.0516, 0.0044], ["In", 0.9917, 0.7672, 0.0], ["In", 0.2065, 0.5345, 0.9982], ["In", 0.5391, 0.2271, 0.9973], ["In", 0.7527, 0.0003, 0.0001], ["In", 0.4759, 0.7296, 0.0047], ["In", 0.7924, 0.4698, 0.003], ["O", 0.5302, 0.5139, 0.9136], ["Sr", 0.8546, 0.1887, 0.7574], ["Al", 0.0409, 0.0232, 0.7304], ["O", 0.1852, 0.5893, 0.6444], ["O", 0.2978, 0.2119, 0.4912], ["O", 0.8053, 0.3495, 0.8793], ["Al", 0.8546, 0.8355, 0.5399], ["O", 0.0862, 0.9663, 0.4863], ["Al", 0.3089, 0.6599, 0.7329], ["Al", 0.0822, 0.3557, 0.6074], ["Sr", 0.3006, 0.7855, 0.6548], ["O", 0.6569, 0.1223, 0.9714], ["O", 0.5243, 0.9652, 0.7256], ["Sr", 0.9997, 0.7395, 0.8438], ["O", 0.7038, 0.6899, 0.7129], ["O", 0.6969, 0.0748, 0.6877], ["O", 0.548, 0.2166, 0.7238], ["O", 0.152, 0.0851, 0.8877], ["O", 0.8107, 0.7514, 0.5772], ["O", 0.4787, 0.4011, 0.7688], ["Sr", 0.7191, 0.182, 0.9077], ["O", 0.2795, 0.7976, 0.7265], ["O", 0.3819, 0.4092, 0.4559], ["O", 0.9868, 0.2084, 0.8512], ["Al", 0.4594, 0.2587, 0.7616], ["O", 0.3156, 0.287, 0.8615], ["Al", 0.7739, 0.6504, 0.7543], ["O", 0.5661, 0.7936, 0.5649], ["Sr", 0.2563, 0.49, 0.8696], ["O", 0.2614, 0.0463, 0.6314], ["O", 0.3923, 0.9576, 0.5621], ["Al", 0.6155, 0.1914, 0.4818], ["O", 0.8998, 0.582, 0.7539], ["O", 0.5174, 0.2062, 0.8068], ["Al", 0.8963, 0.2114, 0.5587], ["O", 0.4144, 0.7, 0.8866], ["Sr", 0.6139, 0.8806, 0.7806], ["O", 0.219, 0.3467, 0.592], ["O", 0.6041, 0.0034, 0.5994], ["O", 0.1761, 0.5998, 0.7388], ["Sr", 0.014, 0.4967, 0.6899], ["O", 0.5938, 0.7306, 0.9386], ["O", 0.9099, 0.0131, 0.7123], ["O", 0.0358, 0.1186, 0.7698], ["Sr", 0.3616, 0.2551, 0.6354], ["O", 0.4439, 0.3241, 0.9606], ["O", 0.775, 0.1595, 0.5789], ["Al", 0.286, 0.0417, 0.5823], ["O", 0.6276, 0.656, 0.4679], ["Sr", 0.7083, 0.83, 0.8928], ["Al", 0.7447, 0.021, 0.5893], ["O", 0.0207, 0.0708, 0.643], ["Sr", 0.1768, 0.2549, 0.807], ["Sr", 0.5763, 0.4936, 0.6124], ["Al", 0.7525, 0.6236, 0.6691], ["Al", 0.9409, 0.9071, 0.9276], ["O", 0.8522, 0.577, 0.8383], ["O", 0.8943, 0.6482, 0.6668], ["O", 0.1599, 0.0566, 0.7049], ["O", 0.0946, 0.6459, 0.9746], ["Sr", 0.1907, 0.2633, 0.7122], ["Al", 0.5094, 0.6005, 0.8735], ["O", 0.758, 0.2048, 0.8242], ["O", 0.897, 0.343, 0.5328], ["O", 0.5995, 0.1359, 0.4358], ["Al", 0.1425, 0.0078, 0.657], ["Sr", 0.2864, 0.0191, 0.4961], ["Sr", 0.6377, 0.3877, 0.8346], ["O", 0.4622, 0.8556, 0.6338], ["O", 0.3754, 0.6116, 0.6906], ["O", 0.2612, 0.4532, 0.7992], ["O", 0.6205, 0.8838, 0.4776], ["O", 0.3311, 0.1741, 0.5674], ["Sr", 0.6242, 0.8819, 0.6669], ["Al", 0.8359, 0.058, 0.6722], ["O", 0.3951, 0.0815, 0.8625], ["Sr", 0.9539, 0.8207, 0.6229], ["Al", 0.6739, 0.7151, 0.5832], ["O", 0.3925, 0.8993, 0.4552], ["Sr", 0.216, 0.7267, 0.9276], ["O", 0.071, 0.9106, 0.7619], ["O", 0.5598, 0.2526, 0.8778], ["O", 0.3014, 0.388, 0.6797], ["O", 0.1298, 0.1816, 0.9774], ["Al", 0.0431, 0.0121, 0.5335], ["Sr", 0.6748, 0.2777, 0.6675], ["O", 0.0833, 0.8915, 0.9369], ["Sr", 0.5531, 0.5405, 0.7243], ["O", 0.5452, 0.3008, 0.6194], ["O", 0.9101, 0.0403, 0.9088], ["O", 0.214, 0.0381, 0.8102], ["O", 0.1427, 0.3364, 0.52], ["O", 0.6838, 0.5596, 0.782], ["Al", 0.7104, 0.9771, 0.4997], ["Al", 0.3969, 0.4947, 0.7935], ["O", 0.2641, 0.7187, 0.4857], ["O", 0.8814, 0.3687, 0.7999], ["Al", 0.6043, 0.0831, 0.7255], ["O", 0.5157, 0.5132, 0.4997], ["O", 0.5379, 0.2821, 0.5071], ["Sr", 0.0718, 0.7629, 0.7188], ["O", 0.6683, 0.6832, 0.6323], ["O", 0.873, 0.8888, 0.9729], ["O", 0.9782, 0.8961, 0.5522], ["O", 0.7663, 0.7502, 0.793], ["O", 0.5147, 0.5585, 0.9835], ["Al", 0.4382, 0.4656, 0.953], ["O", 0.3281, 0.2053, 0.7588], ["O", 0.3822, 0.7891, 0.9606], ["O", 0.3831, 0.4993, 0.6168], ["O", 0.7424, 0.2535, 0.4737], ["Sr", 0.5463, 0.1732, 0.5673], ["O", 0.1732, 0.0152, 0.5538], ["O", 0.6358, 0.6561, 0.8586], ["Al", 0.6438, 0.1271, 0.8132], ["Al", 0.2617, 0.2706, 0.5373], ["Al", 0.9821, 0.2058, 0.6437], ["Sr", 0.3301, 0.9867, 0.7501], ["Sr", 0.0891, 0.7605, 0.5172], ["Al", 0.6507, 0.5632, 0.5068], ["O", 0.1715, 0.667, 0.8658], ["O", 0.6919, 0.4885, 0.6719], ["O", 0.9844, 0.2534, 0.5957], ["O", 0.9394, 0.3575, 0.4617], ["O", 0.0355, 0.5248, 0.4949], ["O", 0.7435, 0.548, 0.9525], ["O", 0.963, 0.1257, 0.5277], ["Al", 0.8178, 0.3606, 0.4899], ["Sr", 0.8897, 0.5728, 0.5526], ["O", 0.0267, 0.4827, 0.5989], ["O", 0.0897, 0.3865, 0.7485], ["Al", 0.8698, 0.2858, 0.8409], ["O", 0.2577, 0.903, 0.8814], ["Al", 0.7296, 0.6365, 0.8224], ["O", 0.6255, 0.013, 0.8427], ["O", 0.8977, 0.799, 0.8981], ["O", 0.8635, 0.7452, 0.5008], ["Al", 0.469, 0.792, 0.9216], ["Al", 0.6116, 0.5915, 0.9477], ["O", 0.2237, 0.5698, 0.5625], ["Al", 0.4911, 0.9712, 0.8555], ["Al", 0.3067, 0.517, 0.6605], ["Al", 0.4412, 0.2194, 0.8539], ["O", 0.6663, 0.5908, 0.556], ["O", 0.07, 0.3156, 0.6568], ["O", 0.4411, 0.9032, 0.8148], ["Sr", 0.4734, 0.7729, 0.5041], ["O", 0.297, 0.5, 0.9457], ["O", 0.0075, 0.9704, 0.8403], ["Sr", 0.8841, 0.4964, 0.9109], ["O", 0.7638, 0.9456, 0.5451], ["O", 0.8103, 0.9724, 0.6317], ["O", 0.9034, 0.3763, 0.971], ["Al", 0.1884, 0.9728, 0.9199], ["O", 0.8629, 0.2044, 0.6708], ["O", 0.3976, 0.6238, 0.7706], ["Al", 0.9203, 0.5071, 0.7983], ["O", 0.0443, 0.696, 0.5792], ["O", 0.1177, 0.8664, 0.6607], ["O", 0.7633, 0.4873, 0.495], ["O", 0.3552, 0.3933, 0.5382], ["Al", 0.5019, 0.9031, 0.5896], ["O", 0.6814, 0.0745, 0.7683], ["Al", 0.4494, 0.3857, 0.5001], ["Al", 0.0767, 0.0051, 0.7997], ["Al", 0.2609, 0.028, 0.8564], ["Sr", 0.2815, 0.224, 0.9323], ["Sr", 0.3141, 0.7588, 0.8301], ["Al", 0.1446, 0.4975, 0.7732], ["Al", 0.121, 0.5925, 0.5982], ["Al", 0.0191, 0.3789, 0.505], ["O", 0.6255, 0.0832, 0.5119], ["Sr", 0.2364, 0.5253, 0.494], ["O", 0.5199, 0.9037, 0.8975], ["O", 0.2813, 0.0304, 0.9508], ["O", 0.0555, 0.5362, 0.8099], ["O", 0.4499, 0.5152, 0.8396], ["Al", 0.0046, 0.0805, 0.8734], ["O", 0.8206, 0.9508, 0.4667], ["Al", 0.3006, 0.4616, 0.5791]]}, "structure_after_r2scan": {"lattice_angstrom": [[12.219, 0.0, 0.0], [0.0, 12.219, 0.0], [0.0, 0.0, 34.979]], "sites_fractional": [["In", 0.9616, 0.9931, 0.4491], ["In", 0.2877, 0.2603, 0.4367], ["In", 0.9843, 0.4975, 0.4354], ["In", 0.2694, 0.7793, 0.4326], ["In", 0.524, 0.965, 0.4312], ["In", 0.7296, 0.2199, 0.4132], ["In", 0.5128, 0.5232, 0.4371], ["In", 0.7454, 0.764, 0.4551], ["As", 0.1369, 0.3799, 0.3978], ["As", 0.3781, 0.1105, 0.3933], ["As", 0.1104, 0.8825, 0.3969], ["As", 0.3799, 0.6338, 0.3925], ["As", 0.6185, 0.3871, 0.3898], ["As", 0.8944, 0.1138, 0.3898], ["As", 0.6507, 0.8517, 0.3884], ["As", 0.8658, 0.6387, 0.3996], ["In", 0.0118, 0.2589, 0.35], ["In", 0.2421, 0.9979, 0.3505], ["In", 0.9999, 0.7492, 0.3513], ["In", 0.2535, 0.502, 0.35], ["In", 0.4915, 0.2457, 0.3497], ["In", 0.7517, 0.997, 0.3477], ["In", 0.5046, 0.7531, 0.3474], ["In", 0.7562, 0.5089, 0.3499], ["As", 0.125, 0.125, 0.3056], ["As", 0.375, 0.375, 0.3056], ["As", 0.125, 0.625, 0.3056], ["As", 0.375, 0.875, 0.3056], ["As", 0.625, 0.125, 0.3056], ["As", 0.875, 0.375, 0.3056], ["As", 0.625, 0.625, 0.3056], ["As", 0.875, 0.875, 0.3056], ["In", 0.0, 0.0, 0.262], ["In", 0.25, 0.25, 0.262], ["In", 0.0, 0.5, 0.262], ["In", 0.25, 0.75, 0.262], ["In", 0.5, 0.0, 0.262], ["In", 0.75, 0.25, 0.262], ["In", 0.5, 0.5, 0.262], ["In", 0.75, 0.75, 0.262], ["As", 0.125, 0.375, 0.2183], ["As", 0.375, 0.125, 0.2183], ["As", 0.125, 0.875, 0.2183], ["As", 0.375, 0.625, 0.2183], ["As", 0.625, 0.375, 0.2183], ["As", 0.875, 0.125, 0.2183], ["As", 0.625, 0.875, 0.2183], ["As", 0.875, 0.625, 0.2183], ["In", 0.0, 0.25, 0.1747], ["In", 0.25, 0.0, 0.1747], ["In", 0.0, 0.75, 0.1747], ["In", 0.25, 0.5, 0.1747], ["In", 0.5, 0.25, 0.1747], ["In", 0.75, 0.0, 0.1747], ["In", 0.5, 0.75, 0.1747], ["In", 0.75, 0.5, 0.1747], ["As", 0.125, 0.125, 0.131], ["As", 0.375, 0.375, 0.131], ["As", 0.125, 0.625, 0.131], ["As", 0.375, 0.875, 0.131], ["As", 0.625, 0.125, 0.131], ["As", 0.875, 0.375, 0.131], ["As", 0.625, 0.625, 0.131], ["As", 0.875, 0.875, 0.131], ["In", 0.9959, 0.003, 0.0879], ["In", 0.2542, 0.2523, 0.0867], ["In", 0.9963, 0.5067, 0.0879], ["In", 0.2428, 0.7582, 0.0885], ["In", 0.5005, 0.9952, 0.0857], ["In", 0.7504, 0.2485, 0.0876], ["In", 0.5005, 0.4967, 0.0859], ["In", 0.7455, 0.7508, 0.0857], ["As", 0.1202, 0.3792, 0.0458], ["As", 0.3815, 0.1283, 0.0427], ["As", 0.1216, 0.8855, 0.0432], ["As", 0.3469, 0.6117, 0.049], ["As", 0.6322, 0.3704, 0.0419], ["As", 0.8722, 0.1233, 0.043], ["As", 0.6114, 0.8599, 0.0387], ["As", 0.877, 0.6316, 0.0423], ["In", 0.996, 0.2575, 0.002], ["In", 0.2124, 0.0462, 0.005], ["In", 0.9964, 0.7666, 0.998], ["In", 0.2011, 0.5261, 0.999], ["In", 0.5351, 0.2203, 0.9981], ["In", 0.7481, 0.9924, 0.0014], ["In", 0.4692, 0.718, 0.0025], ["In", 0.7909, 0.4674, 0.0033], ["O", 0.516, 0.4933, 0.914], ["Sr", 0.8481, 0.1695, 0.7589], ["Al", 0.0279, 0.9949, 0.7295], ["O", 0.1753, 0.5674, 0.6451], ["O", 0.2953, 0.198, 0.4916], ["O", 0.7927, 0.3251, 0.881], ["Al", 0.8457, 0.8199, 0.5417], ["O", 0.0787, 0.9464, 0.488], ["Al", 0.295, 0.6325, 0.734], ["Al", 0.0758, 0.3296, 0.6051], ["Sr", 0.2953, 0.7598, 0.6557], ["O", 0.6513, 0.1137, 0.9728], ["O", 0.5154, 0.9444, 0.7258], ["Sr", 0.9771, 0.7323, 0.8427], ["O", 0.6997, 0.6721, 0.7164], ["O", 0.6857, 0.0577, 0.6876], ["O", 0.5349, 0.1954, 0.7233], ["O", 0.138, 0.0602, 0.8871], ["O", 0.8027, 0.7357, 0.579], ["O", 0.472, 0.377, 0.77], ["Sr", 0.7023, 0.157, 0.9068], ["O", 0.2678, 0.7707, 0.7284], ["O", 0.3784, 0.3978, 0.4564], ["O", 0.9746, 0.187, 0.8494], ["Al", 0.4474, 0.2353, 0.7613], ["O", 0.2987, 0.2595, 0.8597], ["Al", 0.7696, 0.6316, 0.7579], ["O", 0.5577, 0.7783, 0.5675], ["Sr", 0.2125, 0.4625, 0.8615], ["O", 0.2552, 0.0326, 0.6321], ["O", 0.3783, 0.9363, 0.5629], ["Al", 0.6123, 0.1803, 0.4816], ["O", 0.8986, 0.5698, 0.7605], ["O", 0.5052, 0.1813, 0.8063], ["Al", 0.8876, 0.1915, 0.5556], ["O", 0.4009, 0.6814, 0.8855], ["Sr", 0.6064, 0.859, 0.7799], ["O", 0.2136, 0.3258, 0.5907], ["O", 0.5912, 0.9917, 0.5989], ["O", 0.162, 0.5721, 0.7399], ["Sr", 0.0111, 0.4681, 0.6842], ["O", 0.5788, 0.713, 0.9389], ["O", 0.8979, 0.9899, 0.7107], ["O", 0.0261, 0.0904, 0.769], ["Sr", 0.3565, 0.2355, 0.636], ["O", 0.432, 0.3102, 0.9621], ["O", 0.768, 0.1426, 0.578], ["Al", 0.2782, 0.0279, 0.5827], ["O", 0.622, 0.644, 0.4698], ["Sr", 0.693, 0.8065, 0.8904], ["Al", 0.7324, 0.0055, 0.5892], ["O", 0.0153, 0.0415, 0.6404], ["Sr", 0.1654, 0.224, 0.8057], ["Sr", 0.5692, 0.4791, 0.6147], ["Al", 0.7473, 0.6074, 0.6719], ["Al", 0.9264, 0.8932, 0.9281], ["O", 0.8452, 0.554, 0.8411], ["O", 0.8898, 0.6293, 0.67], ["O", 0.1486, 0.0282, 0.705], ["O", 0.0919, 0.6375, 0.9754], ["Sr", 0.1788, 0.2335, 0.7107], ["Al", 0.4887, 0.5747, 0.8733], ["O", 0.7435, 0.1799, 0.8266], ["O", 0.8923, 0.3265, 0.5323], ["O", 0.5949, 0.1264, 0.4356], ["Al", 0.1376, 0.984, 0.6564], ["Sr", 0.277, 0.005, 0.4966], ["Sr", 0.6216, 0.3634, 0.8359], ["O", 0.4523, 0.8423, 0.6354], ["O", 0.3648, 0.5862, 0.692], ["O", 0.2493, 0.4172, 0.794], ["O", 0.612, 0.8704, 0.4789], ["O", 0.3298, 0.1578, 0.5675], ["Sr", 0.6152, 0.8641, 0.6672], ["Al", 0.8226, 0.0381, 0.6716], ["O", 0.3809, 0.055, 0.8605], ["Sr", 0.9489, 0.8076, 0.6229], ["Al", 0.666, 0.7002, 0.5855], ["O", 0.3864, 0.8886, 0.4559], ["Sr", 0.2081, 0.701, 0.9239], ["O", 0.0504, 0.8808, 0.7613], ["O", 0.5404, 0.2286, 0.8782], ["O", 0.2866, 0.365, 0.6801], ["O", 0.1265, 0.1756, 0.9783], ["Al", 0.0344, 0.9954, 0.5343], ["Sr", 0.6687, 0.2605, 0.6686], ["O", 0.0689, 0.8722, 0.939], ["Sr", 0.5475, 0.5217, 0.7266], ["O", 0.5402, 0.2866, 0.6209], ["O", 0.8988, 0.0246, 0.9083], ["O", 0.201, 0.0027, 0.81], ["O", 0.1364, 0.3195, 0.5197], ["O", 0.6784, 0.5366, 0.7834], ["Al", 0.7021, 0.9634, 0.5005], ["Al", 0.3827, 0.4668, 0.7932], ["O", 0.2547, 0.7071, 0.4859], ["O", 0.8579, 0.3465, 0.8007], ["Al", 0.5936, 0.0637, 0.7253], ["O", 0.5059, 0.5043, 0.5015], ["O", 0.537, 0.2734, 0.507], ["Sr", 0.057, 0.7321, 0.7171], ["O", 0.6629, 0.6682, 0.6351], ["O", 0.8656, 0.8816, 0.9744], ["O", 0.9705, 0.8798, 0.5537], ["O", 0.7557, 0.7282, 0.7982], ["O", 0.5033, 0.5426, 0.9834], ["Al", 0.4243, 0.4508, 0.9534], ["O", 0.3167, 0.1799, 0.7586], ["O", 0.3687, 0.7729, 0.9594], ["O", 0.3746, 0.4781, 0.6181], ["O", 0.7399, 0.2405, 0.4735], ["Sr", 0.5418, 0.1644, 0.567], ["O", 0.162, 0.0127, 0.5549], ["O", 0.6204, 0.6226, 0.8598], ["Al", 0.6319, 0.1036, 0.8126], ["Al", 0.2567, 0.255, 0.5378], ["Al", 0.9755, 0.1761, 0.6399], ["Sr", 0.3216, 0.961, 0.7498], ["Sr", 0.0747, 0.7402, 0.5158], ["Al", 0.6421, 0.5509, 0.5089], ["O", 0.151, 0.6485, 0.8613], ["O", 0.6857, 0.4725, 0.6744], ["O", 0.9814, 0.2255, 0.5921], ["O", 0.9335, 0.3507, 0.4616], ["O", 0.0321, 0.5134, 0.4959], ["O", 0.7322, 0.5336, 0.9521], ["O", 0.9474, 0.1025, 0.5234], ["Al", 0.8122, 0.3495, 0.4897], ["Sr", 0.879, 0.5557, 0.5544], ["O", 0.0198, 0.4588, 0.6004], ["O", 0.0687, 0.3577, 0.7434], ["Al", 0.8547, 0.2633, 0.8419], ["O", 0.2452, 0.8794, 0.8836], ["Al", 0.7196, 0.6092, 0.825], ["O", 0.6129, 0.988, 0.841], ["O", 0.882, 0.7856, 0.8989], ["O", 0.855, 0.7308, 0.5025], ["Al", 0.4549, 0.7737, 0.9203], ["Al", 0.5989, 0.5731, 0.947], ["O", 0.2166, 0.5513, 0.5637], ["Al", 0.4786, 0.9469, 0.8537], ["Al", 0.2963, 0.4939, 0.6612], ["Al", 0.4254, 0.1937, 0.8525], ["O", 0.658, 0.5759, 0.5584], ["O", 0.0638, 0.2848, 0.6538], ["O", 0.4316, 0.8755, 0.8135], ["Sr", 0.4648, 0.7609, 0.5055], ["O", 0.2844, 0.4872, 0.9465], ["O", 0.9919, 0.9484, 0.8396], ["Sr", 0.8715, 0.476, 0.9109], ["O", 0.7535, 0.9286, 0.5458], ["O", 0.7966, 0.9535, 0.6312], ["O", 0.9037, 0.3733, 0.9726], ["Al", 0.1759, 0.9523, 0.9215], ["O", 0.856, 0.1806, 0.6672], ["O", 0.3839, 0.5973, 0.7716], ["Al", 0.9111, 0.4804, 0.8014], ["O", 0.0328, 0.6741, 0.5795], ["O", 0.1157, 0.8421, 0.66], ["O", 0.7544, 0.4732, 0.4977], ["O", 0.3502, 0.3777, 0.5386], ["Al", 0.4903, 0.8886, 0.5907], ["O", 0.6729, 0.0562, 0.7676], ["Al", 0.4448, 0.3741, 0.5007], ["Al", 0.0632, 0.9759, 0.7987], ["Al", 0.2466, 0.0005, 0.8566], ["Sr", 0.2773, 0.2086, 0.9315], ["Sr", 0.301, 0.7342, 0.8271], ["Al", 0.1285, 0.4612, 0.7704], ["Al", 0.1116, 0.5719, 0.5984], ["Al", 0.0145, 0.3671, 0.5049], ["O", 0.6193, 0.0718, 0.5118], ["Sr", 0.2338, 0.5132, 0.4945], ["O", 0.5085, 0.8841, 0.8965], ["O", 0.2685, 0.0156, 0.9509], ["O", 0.0503, 0.4753, 0.813], ["O", 0.4238, 0.4901, 0.8405], ["Al", 0.9921, 0.0601, 0.8722], ["O", 0.8111, 0.9378, 0.4674], ["Al", 0.2942, 0.443, 0.5795]]}, "definitions": "The barrier for holes is the channel's valence edge less the insulator's, and that for electrons is the insulator's conduction edge less the channel's. By our own rule, the glass's valence edge passes over one filled level for every 20 anions, which in oxides usually puts it 0.2 to 0.7 eV under the highest, and with nitrogen can put it further. Its conduction edge passes over up to as many empty levels that are spread over fewer than ten atoms.", "run_times": ["r²SCAN and HSE06 on the channel's crystal in our DFT code (8 atoms): 52 s on 16 vCPUs (AMD EPYC).", "melt, quench and vibrations of the glass with PET-MAD, 6 runs (115 atoms): 1,566 to 2,793 s each on 4 vCPUs (AMD EPYC).", "r²SCAN relaxation of the glass in our DFT code, 6 runs (115 atoms): 110 to 306 s each on 16 vCPUs (AMD EPYC, Intel Xeon).", "levels of the glass in our DFT code, once with HSE06 and twice with dielectric-dependent PBE0, 6 runs (115 atoms): 234 to 694 s each on 16 vCPUs (AMD EPYC, Intel Xeon).", "melt and quench of the insulator on the channel with PET-MAD, 10 runs (268 atoms): 600 to 1,744 s each on 16 vCPUs (AMD EPYC, Intel Xeon).", "r²SCAN relaxation of the stack in our DFT code, 10 runs (268 atoms): 335 to 1,149 s each on 16 vCPUs (AMD EPYC, Intel Xeon)."]}